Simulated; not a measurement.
{"formula": "RbNbO3", "space_group": "Amm2", "property": "refractive index and optical absorption", "method": {"name": "r²SCAN by independent particles, moved to HSE06's gap, without excitons, local fields, phonons or spin–orbit coupling", "program": "dft", "known_error": "In our tests on 54 crystals with direct gaps over 1.2 eV, it missed the refractive index measured below the gap by 3% on average, while Abbe numbers were about a quarter too high, and absorption near the edge was often only half the measured."}, "notes": ["The onsets share the error of HSE06's gap. In our tests on 25 oxides of early transition metals to which it gave 2 to 4 eV, HSE06 missed the measured gap, mostly an edge of absorption, by 0.4 eV on average, and was usually too wide.", "The remaining notes are on the crystal's structure and ground state.", "The measured crystal that matches it was made under high pressure, and may be only metastable at normal pressure.", "A real form can lie above another if it is made at high pressure or temperature. DFT can also misrank two forms, as r²SCAN puts rutile above anatase, and hcp Co above bcc.", "The gap in r²SCAN is typically 20 to 30% too narrow, by our tests."], "caution": "The crystal's structure or ground state is in some doubt; see the notes after the results.", "structure": {"cell": {"a": 3.981, "b": 5.865, "c": 5.907}, "sites": [["Rb", "2a", 0, 0, 0], ["Nb", "2b", 0.5, 0, 0.4781], ["O", "2a", 0, 0, 0.5239], ["O", "4e", 0.5, 0.2395, 0.2741]], "relaxed_in": "r²SCAN", "starting_structure": "a measured one from the Crystallography Open Database"}, "values": {"refractive_index_at_long_wavelengths": 2.12, "electronic_permittivity": 4.5, "refractive_index_at_589_nm": 2.19, "refractive_index_at_589_nm_by_polarisation": {"along a": 2.24, "along b": 2.22, "along c": 2.1}, "birefringence_at_long_wavelengths": 0.116, "birefringence_at_589_nm": 0.141, "abbe_number": 24, "onset_of_direct_absorption_at_1_per_μm_eV": 4.68, "onset_above_band_gap_eV": 0.92, "onset_of_direct_absorption_at_10_per_μm_eV": 4.85, "direct_absorption_at_589_nm_per_μm": 0, "efficiency_of_an_ideal_solar_cell_0.5_μm_thick_by_direct_absorption_percent": 0.0}, "ground_state": {"method": "r²SCAN", "program": "dft", "energy_above_hull_meV_per_atom": 28, "magnetic_order": "none"}, "notes_on_the_results": {"notes": ["Every transition is moved up by 0.98 eV, which makes the least direct gap 4.65 eV, as in HSE06. The band gap in HSE06 is 3.76 eV, and without phonons nothing is absorbed between the two.", "The transition across r²SCAN's least direct gap, at Γ, is allowed: its Kane energy 2|p|²/m is 2.21 eV, as a mean over polarisations (6.6 along a, 0.00 along b and 0.00 along c).", "Some polarisation reaches 1 per μm at 4.65 eV, and at 4.81 eV all of them do, a spread of 0.16 eV. By axis, it is first reached at 4.65 eV along a, 4.78 eV along b and 4.81 eV along c.", "Up to 12 eV, the mean ε₂, smoothed by 0.1 eV, has peaks of 9.4 at 6.5 eV and 4.9 at 9.3 eV.", "The remaining notes are on the crystal's structure and ground state.", "The crystal lies 28 meV per atom above another structure of this formula, a measured one (COD 1530739) in space group P-1."]}, "run_times": {"this_property": ["HSE06 single point with band energies (5 atoms, 128 k-points, bands at 2 k-points): 8 s on 16 vCPUs (AMD EPYC).", "r²SCAN single point with independent-particle optics (5 atoms, 250 k-points, 41 bands, k·p interpolation between the k-points): 30 s on 4 vCPUs (AMD EPYC).", "r²SCAN single point with independent-particle optics (5 atoms, 250 k-points, 1 k-point for the optics, 15 empty bands): 8 s on 4 vCPUs (AMD EPYC).", "Together these used 4.7 vCPU-minutes."]}}